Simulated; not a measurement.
{"property": "binding of a point defect to a dislocation", "host": "Si", "host_structure": "diamond-cubic", "dislocation": "Frank partial of vacancy type", "burgers_vector": "1/3⟨111⟩, 3.14 Å long", "line": "⟨110⟩", "fault_plane": "{111}", "form": "5/7 ring, with every atom fourfold (rings as seen along the line), which in r²SCAN lies 0.07 eV/Å above the lowest form found", "defect": "interstitial Au", "series": ["Interstitials at the Frank partial of vacancy type in Si, by defect", "Interstitial Au at the dislocations of Si, by dislocation", "Interstitial Au at the Frank partial of vacancy type in diamond-cubic elements, by host"], "definition": "The defect's energy in the perfect crystal less that at its best place found at the core, each over the same cell without it, so that a positive value means attraction. The defect is defined by the atoms added and removed, and may take any shape. The main value has the Fermi level at the middle of each method's own gap, and on each side the charge that HSE06 makes stable there, among those found. The cores' own bands keep their filling.", "cell": "A periodic cell of 616 atoms, 15.4 Å long along the line, has two straight dislocations of opposite sign, joined by a ribbon of intrinsic stacking fault. Each lies 16 Å from the nearest other, and the cell was strained to cancel its mean stress, except along the line. One dislocation takes the defect.", "method": "Plane-wave PAW DFT in our DFT code, at 0 K, with no vibrations or spin–orbit coupling. Every run has a cutoff of 330 eV (the middle of its fade, and below the program's default for many elements) and Gaussian smearing of 0.01 eV. r²SCAN relaxed the structures, at its own lattice. The values in HSE06 and a dielectric-dependent r²SCAN hybrid (8.5% exact exchange, which is 1/ε∞ in r²SCAN) are single points on those. Each supercell's energy follows our DFT code's search for lower electronic states, magnetic ones included. The reference is a perfect supercell of 576 atoms with the same length along the line. Forces are under 0.02 eV/Å, at the k-point (¼, ¼, ¼). Charged cells have Kumagai and Oba's correction, with r²SCAN's static permittivity (a mean of 11.7), and the two cells are aligned by the potential at the atoms farthest from the cores. A charge counts only where our own test finds its carriers bound to the defect, and not spread through the cell or along a core. A carrier that only a hybrid's own relaxation would trap is missed.", "search": "At the core the learned potential PET-MAD made 96 relaxations, from unlike hollows and other places and from random leaps. At each charge of the main search another learned potential relaxed 76 starts. In 152 more in all, the interstitial had changed places with a near atom. DFT relaxed 15 structures: the lowest of those, and at other charges its own lowest. The perfect crystal was searched likewise, with 14 in DFT.", "known_errors": "This kind of calculation missed its small check against measurements. In Si, r²SCAN binds neutral O 44% and neutral B 90% more strongly than measured, and neutral Au 53% more weakly, though measurements average over sites. A weaker check of sites, mostly against images of nitride alloys, passed with 9 of 10: in eight cases in GaN, AlN and diamond (four from one experiment) r²SCAN puts the solute on the observed side of the core, as its size alone would, and in GaN it picks the dislocation that gathers more Al, but not the one that gathers more Mg. Binding energies in other hosts, and the charge levels, are unchecked. In 15 repeats, a cell with 1.8 times the atoms changed r²SCAN's binding by 0.025 eV (3%) on average, and by up to 0.08 eV (20%) for a charged dopant in GaAs. In 5, a longer line changed it by 0.016 eV (1%) on average. In 29 random cases, two searches from different seeds, one twice as wide and neither with exchanges of atoms, gave main values within 0.05 eV in 25. For a vacancy and an interstitial in SiC they differed by 0.6 and 0.7 eV (19 and 66%). In 6 cases the energy at some charge differed by over 0.1 eV, so the other charges and the levels are less sure. On 67 bindings in 14 semiconductors, r²SCAN in VASP differed by 0.024 eV (2%) on average, and at most by 0.18 eV (43%), for Cu in InP. That leaves out five in which VASP ended in another spin state, and those in which it gave no value. In 58 tests of r²SCAN, PBEsol and RPBE on small cells, these settings gave forces within 0.5% of those at 600 eV with the default cores.", "charge": {"at_the_core": 0, "in_the_perfect_crystal": 1}, "binding_energy_eV": {"r²SCAN": 2.26, "HSE06": 2.13, "dielectric-dependent r²SCAN hybrid": 2.23}, "agreement": "All find attraction. They span 0.13 eV, or 6% of their mean size.", "by_charge": {"+3": {"r²SCAN at the core": "leaves holes in a band", "r²SCAN in the perfect crystal": "not calculated"}, "+1": {"r²SCAN at the core": "5 Si at 2.40–2.80 Å, 0.0 μB", "r²SCAN in the perfect crystal": "6 Si at 2.45 Å, 0.0 μB", "binding_eV": {"r²SCAN": 2.19, "HSE06": 2.11}}, "0": {"r²SCAN at the core": "5 Si at 2.42–2.99 Å, 1.0 μB", "r²SCAN in the perfect crystal": "10 Si at 2.49–2.81 Å, 1.0 μB", "binding_eV": {"r²SCAN": 2.55, "HSE06": 2.54}}, "−1": {"r²SCAN at the core": "4 Si at 2.41–2.46 Å, 0.0 μB", "r²SCAN in the perfect crystal": "5 Si at 2.29–2.59 Å, 0.0 μB", "binding_eV": {"r²SCAN": 2.7, "HSE06": 2.67}}, "−3": {"r²SCAN at the core": "leaves electrons in a band", "r²SCAN in the perfect crystal": "leaves electrons in a band"}}, "charge_levels": {"about": "Transitions between the charges that count, in eV above the perfect crystal's valence edge, so with no shallow, hydrogen-like ones. HSE06 has only the charges that r²SCAN makes stable, or nearly so, in or near its gap, at the core or in the crystal. The core's are given only within the window in which the clean core stays neutral, as judged by the clean array's bands and by opening a bond to trap two carriers.", "r²SCAN": {"crystal's_gap": 0.77, "in_the_perfect_crystal": {"+1/0": 0.68, "0/−1": 0.7}, "window": [0.15, 0.54], "at_the_core": {"+1/0": 0.32}, "binding_eV_with_the_Fermi_level_at_the_window's_ends": [2.19, 2.41]}, "HSE06": {"crystal's_gap": 1.15, "in_the_perfect_crystal": {"+1/−1": 0.95}, "window": [0.17, 0.92], "at_the_core": {"+1/0": 0.56, "0/−1": 0.8}, "binding_eV_with_the_Fermi_level_at_the_window's_ends": [2.11, 2.6]}}, "by_place": {"about": "r²SCAN's binding at each unlike place that it relaxed, with the charge +1 there and in the perfect crystal.", "columns": ["x from the core's middle (Å)", "y", "the clean site's volume (% over the crystal's)", "nearest atoms", "binding (eV)"], "rows": [[1.7, -1.2, 2.5, "5 Si at 2.40–2.80 Å", 2.19], [1.3, 1.4, 2.8, "4 Si at 2.35–2.50 Å", 1.86], [2.4, 1.3, 6.6, "6 Si at 2.44–2.91 Å", 1.78], [3.5, 1.3, 5.1, "4 Si at 2.29–2.68 Å", 1.53]]}, "structures_in_r²SCAN": {"about": "Of the main states. Atoms are given in Å from the guest, with z along the line, and at the core y normal to {111}. The crystal's nearest neighbours are 2.36 Å apart. An interstitial's clean site is the six nearest atoms of the clean cell. A Löwdin charge depends on its basis, and suits only a comparison of the two places.", "clean_core": {"period_ang": 3.85, "in_7.70_ang_of_line": {"rings_of_3_4_5_or_7_atoms": {"5": 4, "7": 6}, "atoms_without_their_four_usual_neighbours": {}}, "shortest_and_longest_bonds_ang": {"Si–Si": [2.26, 2.56]}, "least_and_greatest_bond_angle_deg": [85, 134]}, "at_the_core": {"ang_from_the_core's_middle": 2.1, "side": "away from the extra half-plane (stretched)", "clean_site's_Voronoi_volume_percent_over_the_crystal's": 3.7, "electron's_potential_energy_at_the_clean_site_over_the_far_atoms'_eV": -0.26, "nearest_atoms": "5 Si at 2.42–2.99 Å", "host_atoms_that_moved_over_0.3_bonds": 2, "Lowdin_charge_e": 0.64, "moment_added_to_the_cell_muB": 1.0, "guest's_Hirshfeld_moment_muB": 0.09, "atoms": ["Au 0.00 0.00 0.00", "Si 1.14 0.50 2.08", "Si -0.12 -2.38 0.44", "Si -1.81 1.14 -1.30", "Si 0.80 1.48 -1.88", "Si -0.38 2.27 1.91", "Si -2.26 2.57 0.48", "Si 1.05 -2.96 -1.55", "Si 3.09 0.53 -1.66", "Si -3.45 -0.59 -1.34", "Si -1.67 0.90 3.30", "Si 0.06 0.34 -3.90", "Si 1.11 -3.07 2.31", "Si 3.20 -1.92 -1.58", "Si 3.43 0.42 2.17", "Si -0.05 -2.16 -3.50", "Si 0.21 -0.14 4.12", "Si -2.17 -3.58 0.52"]}, "in_the_perfect_crystal": {"nearest_atoms": "6 Si at 2.45 Å", "host_atoms_that_moved_over_0.3_bonds": 0, "Lowdin_charge_e": 0.77, "moment_added_to_the_cell_muB": 0.0, "charge_correction_eV": 0.06, "atoms": ["Au 0.00 0.00 0.00", "Si -1.81 -1.28 1.04", "Si 1.81 1.28 -1.04", "Si -0.60 -2.13 -1.04", "Si 0.60 2.13 1.04", "Si 1.81 -1.28 -1.05", "Si -1.81 1.28 1.05", "Si 1.65 -1.17 2.85", "Si -1.65 1.17 -2.85", "Si 1.69 1.21 2.91", "Si -0.57 -1.99 2.92", "Si -1.69 -1.21 -2.92", "Si 0.57 1.99 -2.92", "Si 2.82 -1.99 0.96", "Si -2.82 1.99 -0.96"]}}, "run_times": ["r²SCAN relaxation of the host alone in the dipole's cell, with a search for lower electronic states, in our DFT code (616 atoms): 462 s on 32 vCPUs (AMD EPYC).", "a search of a defect's sites and shapes, with the learned potential PET-MAD, 2 runs (576 to 616 atoms): 379 to 388 s each on 16 vCPUs (AMD EPYC).", "r²SCAN relaxation of the defect in the dipole's cell, with a search for lower electronic states, in our DFT code, 15 runs (617 atoms): 41 to 76 s each on one H100.", "relaxations with a learned potential, and not DFT, 16 runs (577 to 617 atoms): 4 to 24 s each on one shared H100.", "r²SCAN relaxation of the host after the guest has left, in the dipole's cell, with a search for lower electronic states, in our DFT code, 6 runs (616 atoms): 29 to 35 s each on one H100.", "HSE06 single point of the defect in the dipole's cell, with a search for lower electronic states, in our DFT code, 3 runs (617 atoms): 59 to 63 s each on one H100.", "HSE06 single point of the host alone in the dipole's cell, with a search for lower electronic states, in our DFT code (616 atoms): 51 s on one H200.", "r²SCAN relaxation of carriers that the clean core traps, in the dipole's cell, with a search for lower electronic states, in our DFT code, 2 runs (616 atoms): 401 to 707 s each on 32 vCPUs (AMD EPYC).", "dielectric-dependent r²SCAN hybrid single point of the defect in the dipole's cell, with a search for lower electronic states, in our DFT code (617 atoms): 82 s on one H100.", "dielectric-dependent r²SCAN hybrid single point of the host alone in the dipole's cell, with a search for lower electronic states, in our DFT code (616 atoms): 67 s on one H200.", "r²SCAN relaxation of the host alone in the perfect supercell, with a search for lower electronic states, in our DFT code (576 atoms): 321 s on 32 vCPUs (AMD EPYC).", "r²SCAN relaxation of the defect in the perfect supercell, with a search for lower electronic states, in our DFT code, 14 runs (577 atoms): 32 to 75 s each on one H100.", "HSE06 single point of the defect in the perfect supercell, with a search for lower electronic states, in our DFT code, 3 runs (577 atoms): 52 to 58 s each on one H100.", "HSE06 single point of the host alone in the perfect supercell, with a search for lower electronic states, in our DFT code (576 atoms): 47 s on one H100.", "dielectric-dependent r²SCAN hybrid single point of the defect in the perfect supercell, with a search for lower electronic states, in our DFT code (577 atoms): 65 s on one H100.", "dielectric-dependent r²SCAN hybrid single point of the host alone in the perfect supercell, with a search for lower electronic states, in our DFT code (576 atoms): 56 s on one H200."]}